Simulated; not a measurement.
{"formula": "Sb2Te2S", "space_group": "R-3m", "property": "Seebeck coefficient against doping and temperature", "of": {"carriers": "electrons"}, "method": {"name": "Boltzmann equation at a constant relaxation time, on HSE06's bands with spin–orbit coupling, as our own script fitted them to its levels and r²SCAN's", "program": "The DFT code and BoltzTraP2 26.3.1", "known_error": "In our tests on five undoped semimetals at 300 K, it had the wrong sign in two, and missed the measured coefficients by 8 to 79 μV/K, while it gave another, Fe₂VAl, a false gap of about 1 eV. In later tests with the DFT code on ScAs and WSi₂, whose bands overlap by over 1 eV, it had the right signs, and missed their small coefficients by up to 7 μV/K. In our tests on 16 doped crystals with gaps under 1 eV in r²SCAN, it missed 66 measured coefficients by 20 μV/K in the median, and nine in ten by under 70. Our checks add no k-points between the lines that a note describes, so a value can occasionally be off by several times what they show, above all where many bands cross near an edge, as in a supercell."}, "notes": ["The undoped values hang on the gap, and the coefficient above all on the assumption that electrons and holes have the same relaxation time. At 300 K they hold only for a perfect crystal, since a real one's defects can outnumber so few carriers.", "Each mass is that of one parabolic band with as many electrons and the same conductivity or Seebeck coefficient. Those are of the electrons alone, and count the undoped crystal's own among them.", "The values without an axis are for grains of all orientations side by side.", "While one sign of carrier conducts, the coefficient depends on how the relaxation time changes with energy, and not on its length. The second set of values has scattering in proportion to the density of states, which in doped crystals missed measurements by more, nearly always falling short, and sometimes had the wrong sign.", "Doping only moves the Fermi level in the static crystal's bands, which is crude at 10²¹ per cm³. Phonon drag and polarons are left out, and whether the crystal can be so doped or so heated isn't calculated.", "The remaining notes are on the crystal's structure and ground state.", "Without spin–orbit coupling, a narrow gap in r²SCAN+rVV10 of a compound of Sb, Te, Hg or Tl can be too wide as well as too narrow.", "With spin–orbit coupling a gap in r²SCAN+rVV10 is usually too narrow, so it needn't be nearer the real one than the gap without."], "caution": "Some of these results are doubtful; see the notes after them.", "structure": {"cell": {"a": 4.156, "c": 30.055}, "sites": [["Sb", "6c", 0, 0, 0.3887], ["Te", "6c", 0, 0, 0.2199], ["S", "3a", 0, 0, 0]], "relaxed_in": "r²SCAN+rVV10", "starting_structure": "a calculated one from the Alexandria database"}, "values": {"net_doping_per_cm3": [1e+18, 1e+19, 1e+20, 1e+21], "seebeck_coefficient_microvolt_per_K": {"300 K": [-171, -78, -45, null], "600 K": [-210, -158, -93, null], "900 K": [-73, -208, -146, null]}, "seebeck_coefficient_with_scattering_by_density_of_states_microvolt_per_K": {"300 K": [-86, -6, 2, null], "600 K": [-123, -38, 2, null], "900 K": [-71, -70, -4, null]}, "seebeck_coefficient_by_axis_microvolt_per_K": {"a": {"300 K": [-173, -80, -46, null], "600 K": [-226, -161, -92, null], "900 K": [-108, -214, -141, null]}, "c": {"300 K": [-152, -58, -19, null], "600 K": [-86, -122, -115, null], "900 K": [133, -141, -220, null]}}, "conductivity_over_relaxation_time_1e18_per_ohm_m_s": {"300 K": [0.34, 2.1, 11, null], "600 K": [0.32, 1.9, 11, null], "900 K": [0.78, 1.7, 10, null]}, "conductivity_over_relaxation_time_by_axis_1e18_per_ohm_m_s": {"a": {"300 K": [0.45, 2.9, 16, null], "600 K": [0.42, 2.6, 16, null], "900 K": [1.0, 2.3, 14, null]}, "c": {"300 K": [0.12, 0.59, 1.7, null], "600 K": [0.11, 0.48, 1.9, null], "900 K": [0.33, 0.45, 2.4, null]}}, "undoped_seebeck_coefficient_microvolt_per_K": {"300 K": -65, "600 K": -46, "900 K": -23}, "undoped_seebeck_coefficient_with_scattering_by_density_of_states_microvolt_per_K": {"300 K": -93, "600 K": -67, "900 K": -60}, "undoped_seebeck_coefficient_by_axis_microvolt_per_K": {"a": {"300 K": -106, "600 K": -84, "900 K": -61}, "c": {"300 K": 115, "600 K": 140, "900 K": 181}}, "undoped_conductivity_over_relaxation_time_1e18_per_ohm_m_s": {"300 K": 0.015, "600 K": 0.2, "900 K": 0.75}, "undoped_conductivity_over_relaxation_time_by_axis_1e18_per_ohm_m_s": {"a": {"300 K": 0.018, "600 K": 0.25, "900 K": 0.94}, "c": {"300 K": 0.0085, "600 K": 0.1, "900 K": 0.35}}, "undoped_carriers_of_each_sign_per_cm3": {"300 K": 2.2e+16, "600 K": 4.8e+17, "900 K": 2.6e+18}, "fermi_level_above_the_conduction_band_bottom_eV": {"300 K": [0.04, 0.16, 0.37, null], "600 K": [-0.02, 0.12, 0.35, null], "900 K": [-0.04, 0.07, 0.31, null]}, "conductivity_mass_in_electron_masses": {"300 K": [0.083, 0.13, 0.25, null], "600 K": [0.12, 0.15, 0.26, null], "900 K": [0.17, 0.18, 0.27, null]}, "seebeck_mass_in_electron_masses": {"300 K": [0.074, 0.13, 0.32, null], "600 K": [0.11, 0.15, 0.36, null], "900 K": [0.18, 0.21, 0.42, null]}, "highest_power_factor_over_relaxation_time_1e10_W_per_m_K2_s": {"300 K": 3.4, "600 K": 18, "900 K": 43}, "doping_at_that_power_factor_per_cm3": {"300 K": 2e+20, "600 K": 3e+20, "900 K": 3e+20}, "seebeck_coefficient_at_that_power_factor_microvolt_per_K": {"300 K": -39, "600 K": -85, "900 K": -123}, "with_a_coefficient_of_at_least_100_microvolt_per_K": {"highest_power_factor_over_relaxation_time_1e10_W_per_m_K2_s": {"300 K": 1.2, "600 K": 8.3}, "doping_at_that_power_factor_per_cm3": {"300 K": 4e+18, "600 K": 7e+19}, "seebeck_coefficient_at_that_power_factor_microvolt_per_K": {"300 K": -100, "600 K": -100}}, "gap_of_these_bands_eV": 0.15}, "ground_state": {"method": "r²SCAN+rVV10", "program": "dft", "energy_above_hull_meV_per_atom": 2, "magnetic_order": "none"}, "notes_on_the_results": {"notes": ["The bands are r²SCAN's, corrected by a fit to HSE06's own levels at 57 k-points. Near the edges the fit misses a point that is left out of it by about 6 meV, on average.", "The bands have a gap of 0.15 eV, against a gap of 0.02 eV in r²SCAN with spin–orbit coupling.", "Within 0.3 eV of their bottom, the conduction bands have minima at Γ (one valley).", "The sums count the calculated bands' states within 1.2 eV of the band edges, with BoltzTraP2's limit on the Fermi function's argument (fd._FD_XMAX) set to 60. For the second set, our script finds the mean squared velocity at each energy in bins of 0.005 meV, on up to eight randomly shifted k-meshes.", "BoltzTraP2 interpolated the bands from 860 k-points that symmetry leaves distinct, and misses further points near the edges by about 3 meV. The crystal's lattice planes lie up to 10.0 Å apart, so each k-point near a band edge was put on a line of 16 across the zone, at right angles to those planes. As a check, the sums were repeated with lines of half as many, and with a Fourier series that is smoother from one line to the next, and on a coarser mesh of the interpolated bands, each time with other random shifts. That changes the given tables of Seebeck coefficients and conductivities by 5% or less, with a coefficient's size taken as at least 86 μV/K and at most 500.", "The undoped crystal's own electrons and holes change the coefficient by 10 μV/K or more up to 10¹⁸ per cm³ at 600 K and up to 10¹⁹ at 900 K, and the second set's often at heavier doping and lower temperature too. Those values hang on the gap, and on giving electrons and holes the same relaxation time.", "A null Seebeck coefficient at one doping is where the Fermi level would lie over 0.5 eV beyond the gap, which wasn't calculated.", "The highest power factor is sought among the dopings of 10¹⁷ to 10²¹ per cm³ that give the coefficient the carriers' own sign, and leave the Fermi level within 0.5 eV of the gap. At 300, 600 and 900 K it is still rising at one of those limits. At 300 and 600 K its coefficient is under 100 μV/K in size, so the carriers' own conduction of heat would leave a poor thermoelectric."]}, "run_times": {"this_property": ["r²SCAN single point, 2 runs (5 atoms): 6 s (100 k-points) and 8 s (338 k-points) on 4 vCPUs (AMD EPYC).", "r²SCAN single point with band energies, 3 runs (5 atoms, 169 k-points): from 6 s (bands at 3 k-points) to 7 s (bands at 88 k-points) on 4 vCPUs (AMD EPYC), summing to 19 s.", "r²SCAN+SOC single point with band energies, 7 runs (5 atoms, 121 k-points): from 8 s (bands at 42 k-points) to 22 s (bands at 173 k-points) on 16 vCPUs, summing to 1.8 min.", "r²SCAN+SOC single point with band energies, 4 runs (5 atoms, 121 k-points): from 12 s (bands at 8 k-points) to 13 s (bands at 9 k-points) on 4 vCPUs (AMD EPYC), summing to 50 s.", "Gaussian-process model of a hybrid's correction to the bands, 4 runs: 1 to 2 s each on 4 vCPUs (Intel Xeon), summing to 6 s.", "HSE06+SOC single point with band energies, 3 runs (5 atoms, 49 k-points, light settings): from 60 s (bands at 15 k-points) to 82 s (bands at 19 k-points) on 16 vCPUs (AMD EPYC), summing to 3.6 min.", "BoltzTraP2, band interpolation and Boltzmann transport, 4 runs (5 atoms, 5 bands): from 26 s to 75 s (both of those: 860 irreducible k-points) on 4 vCPUs (Intel Xeon), summing to 3.4 min.", "BoltzTraP2, band interpolation and search for valleys (5 atoms, 5 bands, 175 irreducible k-points): 18 s on 4 vCPUs (Intel Xeon).", "Together these used 1.8 vCPU-hours."]}}